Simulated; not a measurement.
{"formula": "TlCuPuSeS2", "space_group": "P2_1/m", "property": "magnetic ground state among collinear orders", "method": {"name": "r²SCAN+rVV10", "program": "dft", "known_error": "On compounds of Ce, Yb and the actinides in our tests, it told rightly whether a magnet has a net moment or is an antiferromagnet in 29 of 41, and gave moments to 30 of 43 that have no magnetic order."}, "notes": ["The moments are spins alone, and a site's is that within a sphere whose radius is about 0.4 of its atom's shortest bond.", "A label such as S1 counts that element's sites, in the structure's order.", "The values with spin–orbit coupling rest on a further run, with no atom moved and the spins started along c. All the others leave it out. A small change in an actinide's spin doesn't show that the coupling matters little.", "The polarisation is averaged over about 0.1 eV.", "A partly filled 5f shell has several states in r²SCAN, and a calculation can end in one that is up to 0.1 eV per atom above the lowest, with another gap and another ranking of the magnetic orders.", "The moments on plutonium are the spins alone, without the orbital moment, which opposes the spin and is usually as large or larger. The real moments on plutonium, and their order, may be quite different, or they may vanish. With five 5f electrons plutonium's real moment is about 1 μB at most, and with six it is zero, so a larger spin here doesn't mean a larger real moment.", "r²SCAN+rVV10 can give a metal moments that are too large, or that the real one lacks, and can choose the wrong order."], "caution": "Some of these results are doubtful; see the notes after them.", "structure": {"cell": {"a": 8.618, "b": 3.989, "c": 9.127, "beta": 106.31}, "sites": [["Tl", "2e", 0.1913, 0.25, 0.2261], ["Cu", "2e", 0.0784, 0.25, 0.5909], ["Pu", "2e", 0.674, 0.25, 0.1588], ["Se", "2e", 0.7847, 0.25, 0.4771], ["S", "2e", 0.1209, 0.25, 0.8537], ["S", "2e", 0.5454, 0.25, 0.849]], "relaxed_in": "r²SCAN+rVV10", "starting_structure": "a calculated one from the Open Quantum Materials Database"}, "values": {"magnetic_order": "ferromagnetic", "kind_of_order_is_decided_in_this_method": false, "net_moment_μB_per_formula_unit": 4.11, "magnetisation_T": 0.32, "site_moments_μB": {"Cu": -0.09, "Pu": 4.22, "Se": -0.08, "S1": -0.08, "S2": -0.11}, "spin_polarisation_at_fermi_level_percent": 66, "with_spin_orbit": {"sizes_of_spin_moments_μB": {"Pu": 4.04}, "net_spin_moment_μB_per_formula_unit": 3.86}, "without_it_on_the_same_k_points": {"sizes_of_spin_moments_μB": {"Pu": 4.23}, "net_spin_moment_μB_per_formula_unit": 4.01}, "list_of_orders": [{"order": "spins opposed in none of the Pu–Pu pairs at 3.99 Å, none at 4.06 Å, all at 7.29 Å and none at 7.40 Å", "energy_meV_per_magnetic_atom": -0.7}, {"order": "parallel spins", "energy_meV_per_magnetic_atom": 0}, {"order": "spins opposed in none of the Pu–Pu pairs at 3.99 Å, none at 4.06 Å, none at 7.29 Å and all at 7.40 Å", "energy_meV_per_magnetic_atom": 2.3}, {"order": "spins opposed in all of the Pu–Pu pairs at 3.99 Å, half at 4.06 Å, half at 7.29 Å and half at 7.40 Å", "energy_meV_per_magnetic_atom": 7.0}]}, "ground_state": {"method": "r²SCAN+rVV10", "program": "dft", "energy_above_hull_meV_per_atom": 42}, "notes_on_the_results": {"notes": ["By their coarse meshes of k-points, the list's energies can be several meV off.", "The crystal's relaxation moved far from the starting structure.", "The magnetic order is undecided, since a further order might lie lower by a rougher run, and the search that included it couldn't be completed. The values are for the lowest of the others.", "This is the lowest state found from 14 collinear starts. The list's distances and energies, per Pu, are from rougher runs with fewer k-points, on the structure relaxed from parallel spins. With the two compared states relaxed and with the full k-points, the best other state lies 81 meV per Pu higher. The list leaves out further states, from +32 up.", "It isn't a half-metal: the minority spin has a gap of 1.41 eV, but the Fermi level lies 0.10 eV below it. r²SCAN puts the filled 5f levels of plutonium too high and the empty ones too low, which can close a gap, and then makes its magnetic order and spin polarisation unreliable."]}}